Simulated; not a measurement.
{"formula": "Cs2TiI2Br4", "space_group": "I4/mmm", "property": "Bader charges", "method": {"name": "r²SCAN+rVV10, with Bader's analysis of the density", "program": "our DFT code", "known_error": "In our tests on over 100 crystals, our DFT code's and VASP's mean charges of an element differed by 0.01 e in the median, and by about 0.3 e at most, in perchlorates, where our DFT code's match a calculation with all the electrons."}, "notes": ["A Bader charge is not an oxidation state: in a salt it's usually smaller, and in an alloy it also counts how the atoms share the space.", "Our own script averages the atoms' charges, and gives any maximum of the density on a bond between two like atoms of a non-metal or metalloid to those atoms.", "The values leave out spin–orbit coupling.", "The remaining notes are on the crystal's structure and ground state.", "The gap of a halide in r²SCAN+rVV10 is typically 25 to 35% too narrow, by our tests.", "With spin–orbit coupling a gap in r²SCAN+rVV10 is usually too narrow, so it needn't be nearer the real one than the gap without."], "values": {"mean_charges_e": {"Cs": 0.85, "Ti": 1.89, "I": -0.55, "Br": -0.62}, "mean_basin_volumes_Å3": {"Cs": 37.5, "Ti": 9.6, "I": 46.0, "Br": 37.3}}, "structure": {"cell": {"a": 7.8, "c": 10.711}, "sites": [["Cs", "4d", 0, 0.5, 0.25], ["Ti", "2a", 0, 0, 0], ["I", "4e", 0, 0, 0.2591], ["Br", "8h", 0.2276, 0.2276, 0]], "relaxed_in": "r²SCAN+rVV10", "starting_structure": "a calculated one from the Alexandria database"}, "ground_state": {"method": "r²SCAN+rVV10", "program": "our DFT code", "energy_above_hull_meV_per_atom": 6, "magnetic_order": "none"}, "run_times": {"this_property": ["Our DFT code, r²SCAN+rVV10 single point with Bader charges (9 atoms, 5×5×5 k-mesh): 25 s on 4 vCPUs (Intel Xeon)."]}}